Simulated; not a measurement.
{"formula": "RbTlPaCl6", "space_group": "P-31c", "property": "effective masses", "method": {"name": "r²SCAN+rVV10 without spin–orbit coupling or phonons, as the bare bands' conductivity masses, averaged over each edge's carriers at 300 K", "program": "The DFT code and BoltzTraP2 26.3.1"}, "notes": ["A carrier's mass is the harmonic mean over directions.", "The distance to the next band is the least at one k-point, among the states within 0.1 eV of the edge.", "A density-of-states mass is that of one band with both spins which would hold as many carriers.", "The moments are held in their order, which a real crystal may have lost at 300 K. Another order, even of nearly the same energy, can halve or double a heavy mass.", "Values are capped at 50 mₑ. A heavier mass is only rough, and the interpolation's noise can make it far too light.", "In reality an actinide's 5f bands are much changed by spin–orbit coupling and by correlation, which are left out, so the figures for any edge that is made of them are only a rough guide.", "The remaining notes are on the crystal's structure and ground state.", "Few compounds of Pa have been made, so a missing competing phase is likelier than usual.", "A partly filled 5f shell has several states in r²SCAN, and a calculation can end in one that is up to 0.1 eV per atom above the lowest, with another gap and another ranking of the magnetic orders.", "r²SCAN puts the filled 5f levels of protactinium too high and the empty ones too low, so the real gap may be much wider than r²SCAN's, as it was by 1.5 to 2 eV in our tests of three dioxides.", "With spin–orbit coupling a gap in r²SCAN+rVV10 is usually too narrow, so it needn't be nearer the real one than the gap without.", "r²SCAN+rVV10 can choose the wrong magnetic order, or give one to a crystal that really has none."], "caution": "Some of these results are doubtful; see the notes after them.", "values": {"electron_mass_mₑ": 19, "electron_masses_by_direction_mₑ": {"in the ab plane": 20, "along c": 17}, "electron_density_of_states_mass_mₑ": 15, "effective_density_of_conduction_states_at_300_K_per_cm3": 1.4e+21, "conduction_bottom_at": "M", "distance_to_the_next_conduction_band_of_its_spin_eV": 0.0, "distance_to_the_conduction_bottom_of_the_other_spin_eV": 0.32, "hole_mass_mₑ": "over 50", "hole_masses_by_direction_mₑ": {"in the ab plane": "over 50", "along c": "over 50"}, "hole_density_of_states_mass_mₑ": 21, "effective_density_of_valence_states_at_300_K_per_cm3": 2.5e+21, "valence_top_at": "Γ", "distance_to_the_next_valence_band_of_its_spin_eV": 0.0, "distance_to_the_valence_top_of_the_other_spin_eV": 2.45}, "structure": {"cell": {"a": 7.945, "c": 11.393}, "sites": [["Rb", "2c", "1/3", "2/3", 0.25], ["Tl", "2b", 0, 0, 0], ["Pa", "2d", "2/3", "1/3", 0.25], ["Cl", "12i", 0.059, 0.388, 0.6197]], "relaxed_in": "r²SCAN+rVV10", "starting_structure": "a calculated one from the Alexandria database"}, "ground_state": {"method": "r²SCAN+rVV10", "program": "dft", "energy_above_hull_meV_per_atom": 43, "magnetic_order": "ferromagnetic", "kind_of_order_is_decided_in_this_method": false}, "notes_on_the_results": {"notes": ["Two bands of one spin meet at the conduction bottom, to within 5 meV.", "The valence band comes within 0.02 eV of its top at M too.", "Holes, whose edge lies at Γ: 4300 mₑ in the ab plane and 1400 along c, with a harmonic mean of 2600. Their band comes within 0.02 eV of that edge at M, where the gap counts as direct. Their density-of-states mass, that of one band with both spins which would hold as many carriers as all their valleys do, is 21.2 mₑ. At the edge's own wavevector, the next band of its spin lies 0.01 eV lower. Among the states within 0.1 eV of the edge, that vertical distance falls to zero. The other spin's edge lies about 2.45 eV lower.", "The gap of these bands, 1.29 eV, is well under HSE06's, 3.34, so their edges may be other states than the real ones, or have other shapes.", "The interpolation failed our checks on a uniform k-mesh of 81 points, so these masses are from one of 320, with any finer points near the band edges.", "The remaining notes are on the crystal's structure and ground state.", "The ground state's moments on protactinium are the spins alone, without the orbital moments that spin–orbit coupling brings. The real moments on protactinium, and their order, may be quite different, or they may vanish.", "The magnetic order is undecided, since the lowest states are too close to rank with confidence. The spins lie 7.3 Å or more apart and hardly couple, so they would be paramagnetic at all but the lowest temperatures."], "on_the_method": {"known_error": "We have no test on magnets or on bands as narrow as its electrons' and holes', whose masses depend strongly on the functional, and whose real carriers often hop as small polarons."}}, "run_times": {"this_property": ["r²SCAN+rVV10 single point with band energies, 10 runs (18 atoms, 81 k-points, spin-polarised): from 33 s (bands at 16 k-points) to 2.5 min (bands at 320 k-points) on 16 vCPUs (Intel Xeon), summing to 15 min.", "BoltzTraP2, band interpolation and Boltzmann transport, 2 runs (18 atoms, 20 bands): 5 s (89 irreducible k-points) and 10 s (406 irreducible k-points) on 4 vCPUs (Intel Xeon).", "Together these used 4.1 vCPU-hours."]}}